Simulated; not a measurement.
{"formula": "CuMg2GeSe4", "space_group": "I-42m", "property": "orbital make-up of the electronic states", "method": {"name": "r²SCAN+rVV10, with Löwdin's projections of the states", "program": "our DFT code", "known_error": "In our tests on 61 crystals, our DFT code and VASP agreed within 0.05 eV on a centre and 1 point on a share nine times in ten, but another choice of orbitals often changes a share by 10 to 60% of itself, and typically moves a centre by 0.1 eV, or by 0.3 for an early metal's d and 0.7 for a metal's p."}, "notes": ["Our DFT code projects the states on free atoms' orbitals, made orthogonal by Löwdin's method, and our own script averages over energy, so counts and shares are approximate.", "A shell's centre is the mean energy of the middle 80% of its filled states, over all its element's atoms, and its marks are the means around their 10% and 90% points. Its count includes its share of the bonds, so a formally empty shell has one too.", "Energies are from the Fermi level, and states are counted down to −12 eV, or −17 for Ge 4s, Ge 4p and Se 4p. A shell may have gaps between its marks, so its centre is a mean and needn't be a level. Weight in a distant band can pull a mark far out, and the centre too.", "Densities of states are of both spins, and are converged to about 5%, except beside narrow peaks and in dips. Those at the Fermi level are averaged over about 0.1 eV, so beside a steep edge they take in its tail.", "The rest of the states lies in shells that aren't named, such as most elements' outer s, or in no orbital, as between the atoms. Most metals' empty p shells aren't projected on, so their neighbours' counts and shares take in part of that weight.", "These states are calculated without spin–orbit coupling, which would split Se 4p."], "structure": {"cell": {"a": 5.86, "c": 11.518}, "sites": [["Cu", "2a", 0, 0, 0], ["Mg", "4d", 0, 0.5, 0.25], ["Ge", "2b", 0, 0, 0.5], ["Se", "8i", 0.2389, 0.2389, 0.1191]], "relaxed_in": "r²SCAN+rVV10", "starting_structure": "a calculated one from the Alexandria database"}, "values": {"filled_shells": {"Cu 3d": {"electrons_per_atom": 9.8, "centre_eV": -2.24, "lower_mark_eV": -3.9, "upper_mark_eV": -1.3}, "Ge 4s": {"electrons_per_atom": 1.7, "centre_eV": -8.31, "lower_mark_eV": -13.6, "upper_mark_eV": -0.7}, "Ge 4p": {"electrons_per_atom": 2.0, "centre_eV": null, "lower_mark_eV": null, "upper_mark_eV": -2.6}, "Se 4p": {"electrons_per_atom": 5.0, "centre_eV": -3.74, "lower_mark_eV": -5.5, "upper_mark_eV": -1.5}}, "states_at_the_fermi_level_per_eV_per_atom": 0.41, "mean_states_per_eV_per_atom_in_ranges_from_the_fermi_level": {"−1.5 to 0 eV": 0.4, "−0.3 to 0 eV": 0.36, "0 to 0.3 eV": 0.31, "0 to 1.5 eV": 0.094}, "shares_at_the_fermi_level_percent": {"Se 4p": 59, "Ge 4s": 21, "Cu 3d": 9, "Ge 4p": 2, "the rest": 9}, "states_at_the_fermi_level_per_eV_per_atom_of_its_element": {"Cu 3d": 0.31, "Ge 4s": 0.71, "Ge 4p": 0.064, "Se 4p": 0.49}}, "ground_state": {"method": "r²SCAN+rVV10", "program": "our DFT code", "energy_above_hull_meV_per_atom": 132, "magnetic_order": "none"}, "notes_on_the_results": {"notes": ["Part of Ge 4p lies far down, among the s bands, which pull its lower mark down to −13.8 eV, and can pull its centre too, which comes out at −5.54 eV, so neither is given as a value.", "Within 1.5 eV of the Fermi level the density of states, per eV and atom and averaged over about 0.1 eV, is highest (1.43) at −1.30 eV. It stays above half of that from −2.23 to −1.12 eV, which reaches beyond those 1.5 eV. Unaveraged, it is under 0.002, as in a gap or a very light band, from about +0.52 to +1.07 eV."]}, "run_times": {"this_property": ["Our DFT code, r²SCAN+rVV10 single point with density of states (8 atoms, 7×7×7 k-mesh, 13×13×13 k-mesh for the density of states): 29 s on 16 vCPUs (AMD EPYC)."]}}